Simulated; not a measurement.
{"formula": "FeSO4·H2O", "space_group": "C2/c", "property": "the elastic constants, and the bulk, shear and Young's moduli", "method": {"name": "small strains, starting from the crystal as relaxed in BEEF-vdW", "program": "VASP 6.6.1", "run_in": "BEEF-vdW", "as_run": ["VASP strained the relaxed crystal, in BEEF-vdW."], "by_quantity": ["bulk modulus: BEEF-vdW, Hill's mean"], "in_general": "The cell is strained slightly along each independent direction, its atoms are relaxed, and the elastic constants are read from the stresses, in the ground state's own method and magnetic order. The moduli are Hill's means for a dense polycrystal at 0 K. They say how a perfect crystal gives at first, and nothing of when it yields or breaks. Our DFT code, VASP or ABINIT gives the forces and stresses, and our own scripts fit the constants to them. Outside our DFT code they also relax the atoms, and they correct VASP's stress for its cutoff."}, "notes": ["VASP strained the relaxed crystal, in BEEF-vdW."], "values": {"bulk_modulus_in_GPa": 45, "shear_modulus_in_GPa": 23, "Young's_modulus_in_GPa": 59}, "structure": {"cell": {"a": 7.127, "b": 7.779, "c": 7.8, "beta": 115.43}, "sites": [["Fe", "4c", 0.25, 0.25, 0], ["H", "8f", 0.0838, 0.0311, 0.7088], ["S", "4e", 0, 0.4134, 0.25], ["O", "4e", 0, 0.8947, 0.25], ["O", "8f", 0.0196, 0.3055, 0.1027], ["O", "8f", 0.1891, 0.473, 0.8387]], "relaxed_in": "BEEF-vdW", "starting_structure": "a measured one from the Crystallography Open Database"}, "notes_on_the_results": {"notes": ["Elastic constants in GPa (atoms relaxed under strains of about 1%, x along a and y in the plane of a and b): C₁₁ = 95.5, C₁₂ = 48.3, C₁₃ = 24.8, C₂₂ = 69.7, C₂₃ = 23.4, C₃₃ = 62.2, C₄₄ = 22.1, C₅₅ = 27.3, C₆₆ = 29.6, C₁₅ = −16.2, C₂₅ = −2.8, C₃₅ = −1.8, C₄₆ = 2.6.", "A polycrystal, by Hill's mean: bulk modulus 44.6 GPa, shear modulus 23.2 GPa, Young's modulus 59.3 GPa, Poisson's ratio 0.28."]}, "run_times": {"this_calculation": ["The learned potential PET-OMat, finite-difference Hessian to precondition DFT's relaxation, 9 runs (36 atoms): 12 to 17 s each on 4 vCPUs (AMD EPYC), summing to 2.1 min.", "VASP, BEEF-vdW relaxation in a fixed cell for the elastic constants, 9 runs (36 atoms, 144 k-points, spin-polarised): from 56 min (4 steps) to 5.8 h (7 steps) on 32 vCPUs, summing to 22 h.", "VASP, BEEF-vdW single point for the elastic constants (36 atoms, 144 k-points, spin-polarised): 39 min on 32 vCPUs (AMD EPYC).", "Together these used 734 vCPU-hours."]}}